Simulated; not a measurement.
{"material": "amorphous Ti₇₂Al₁₇Bi₆Nb₅ oxide", "family": "optical oxide films and glasses", "design": {"base": "Ti", "second": "Al", "second_percent": 17, "third": "Nb", "third_percent": 5, "fourth": "Bi", "fourth_percent": 6}, "nominal_atomic_percent": {"Al": 5.84, "Bi": 2.06, "Nb": 1.72, "O": 65.64, "Ti": 24.74}, "method": "One cell of this glass, which learned potentials quenched from the melt and DFT then relaxed. One cell's values scatter about the glass's. Springs kept the hot anions from pairing. So fast a quench leaves more disorder than a real glass has, and the composition may really crystallise or unmix. VASP then calculated the cells in r²SCAN+rVV10 at one k-point, without spin. A cell counts as relaxed if no force is over 0.15 eV/Å. A learned potential proposes how the ions follow a strain or a field, and directions in which it slides are pinned. That can leave one cell's modulus a fifth too high. The moduli are Voigt's averages, an upper bound. Neighbours are counted within 1.32 times the cation's usual distance to its three nearest anions, and their means are over the cations. The mean bond length averages each kind of bond's median. The formation energy is from the elements' crystals and molecules, whose runs had their own cutoff and k-meshes, with no correction. The electrons' responses are plain r²SCAN's. The spectrum is of independent electrons on a finer mesh, with the empty bands raised by HSE06's shift. Tauc's line is fitted where α is 30,000 to 200,000 per cm, and no gap is given where it ends well below the cells' lowest transitions. The index is at 633 nm, from ε∞ in a finite field, with that spectrum's dispersion.", "check_against_measurements": {"summary": "Against measurements on dense films and bulk glasses of oxides and oxynitrides, this method's mean error, and its root-mean-square error in a change, were: density 1% low and 5% (45 cases); Young's modulus 18% low and 21% (29 cases); index 1% high and 3% (34 cases); dielectric constant κ 3% low and 37% (76 cases); Tauc gap 13% low and 23% (31 cases, and 1 with no value). Over amorphous materials of all sorts, they were 1% high and 2% for 50 bond lengths, and 1% high and 13% for 53 coordination numbers. No formation energy or thermal conductivity was compared.", "properties": {"density": {"bar": "met", "least_change_taken_as_resolved": "12%"}, "Young's modulus": {"bar": "missed, with an error in a change of 21% (23% among films), against a bar of 11% and 64% for predicting no change", "least_change_taken_as_resolved": "26%"}, "refractive index": {"bar": "missed, with an error in a change of 4.1% among films, against a bar of 3.5% and 19% for predicting no change", "least_change_taken_as_resolved": "7%"}, "dielectric constant κ": {"bar": "missed, with an error in a change of 37% (45% among films), against a bar of 15% and 90% for predicting no change", "least_change_taken_as_resolved": "57%"}, "Tauc gap": {"bar": "missed, with an error in a change of 23%, against a bar of 9% and 39% for predicting no change", "least_change_taken_as_resolved": "26%"}, "mean bond length": {"bar": "missed, with an error in a change of 2.7% among films, against a bar of 2% and 22% for predicting no change", "least_change_taken_as_resolved": "4%"}, "mean coordination number": {"bar": "missed, with an error in a change of 13% (15% among films), against a bar of 10% and 69% for predicting no change", "least_change_taken_as_resolved": "17%"}}}, "atoms_in_the_cell": {"Al": 6, "Bi": 2, "Nb": 2, "O": 67, "Ti": 25}, "density_g_per_cm3": 4.335, "youngs_modulus_gpa": 127.563, "mean_coordination": 5.629, "mean_bond_length_angstrom": 1.971, "formation_energy_ev_per_atom": -3.17, "static_dielectric_constant": 29.15, "refractive_index": 2.339, "tauc_gap_ev": 4.12, "bulk_modulus_gpa": 99.962, "shear_modulus_gpa": 49.546, "electronic_dielectric_constant": 5.163, "hse06_gap_between_levels_at_gamma_ev": 4.036, "failures": [], "structure_from_the_learned_potential": {"cubic_cell_side_angstrom": 10.534, "positions_angstrom": {"Al": [[3.622, 8.984, 7.989], [6.297, 5.099, 2.615], [1.626, 4.301, 5.352], [5.97, 9.376, 6.322], [0.095, 6.282, 4.46], [0.487, 2.588, 8.309]], "Bi": [[9.34, 10.45, 6.978], [8.661, 0.408, 2.1]], "Nb": [[9.247, 3.431, 6.029], [0.918, 7.038, 7.929]], "O": [[6.817, 3.272, 9.038], [2.66, 9.494, 0.849], [6.853, 6.633, 9.131], [1.997, 1.506, 0.234], [8.3, 3.034, 4.243], [7.763, 8.989, 2.764], [0.235, 9.244, 5.894], [6.833, 1.344, 3.086], [3.937, 9.707, 6.264], [0.059, 6.477, 9.801], [2.242, 8.253, 4.02], [8.554, 4.992, 6.513], [10.505, 4.675, 1.678], [8.588, 2.727, 1.158], [7.194, 0.595, 8.518], [10.297, 4.421, 4.482], [8.303, 5.014, 10.025], [3.27, 4.267, 6.267], [0.612, 8.804, 8.844], [6.087, 4.47, 0.952], [9.345, 7.173, 7.847], [2.218, 3.036, 4.148], [4.419, 6.003, 0.006], [1.913, 7.154, 1.371], [8.126, 5.139, 2.682], [0.057, 3.252, 9.961], [4.574, 1.906, 4.558], [4.288, 6.309, 5.06], [8.94, 7.124, 0.987], [10.144, 1.394, 5.257], [8.086, 8.839, 9.64], [9.241, 2.833, 8.033], [5.442, 8.645, 0.264], [6.472, 6.441, 6.258], [2.228, 0.777, 5.616], [8.907, 6.946, 4.691], [0.634, 3.457, 6.634], [4.855, 10.26, 2.459], [6.033, 3.429, 6.289], [4.143, 5.093, 2.693], [10.418, 7.211, 2.887], [4.196, 7.723, 2.407], [7.111, 0.293, 0.709], [5.449, 9.126, 8.078], [2.257, 2.694, 8.4], [0.592, 6.293, 6.236], [0.16, 9.664, 0.968], [7.877, 1.903, 6.259], [5.972, 0.63, 6.003], [2.308, 8.133, 6.984], [2.844, 10.451, 8.765], [7.721, 8.879, 6.45], [6.522, 6.846, 2.81], [1.803, 5.663, 4.152], [4.952, 5.142, 8.028], [0.221, 2.24, 2.558], [1.223, 10.389, 3.404], [2.268, 4.174, 1.018], [4.321, 2.57, 1.917], [4.554, 1.749, 7.756], [0.265, 0.825, 8.73], [2.006, 5.545, 8.435], [3.169, 7.885, 9.294], [4.154, 3.47, 9.758], [5.834, 3.948, 3.929], [5.698, 8.757, 4.668], [4.916, 0.85, 10.341]], "Ti": [[5.746, 8.643, 2.965], [6.613, 2.237, 4.751], [5.227, 5.105, 6.193], [3.298, 6.649, 3.681], [4.037, 1.027, 6.12], [4.052, 4.441, 0.814], [3.455, 1.531, 9.52], [8.387, 7.258, 2.776], [6.512, 9.687, 9.669], [6.191, 5.059, 9.639], [1.493, 9.008, 2.089], [1.958, 9.333, 5.478], [3.213, 4.271, 8.155], [1.009, 2.935, 0.965], [5.534, 1.042, 1.608], [8.147, 7.01, 6.353], [0.258, 6.383, 1.103], [1.155, 10.156, 9.838], [9.242, 3.742, 2.722], [1.018, 1.456, 4.177], [8.615, 3.314, 9.87], [6.489, 1.985, 7.676], [3.807, 7.842, 0.402], [3.98, 3.314, 3.51], [8.613, 7.057, 9.625]]}}, "structure_relaxed_by_dft": {"cubic_cell_side_angstrom": 10.514, "positions_angstrom": {"Al": [[3.555, 8.984, 7.984], [6.251, 5.125, 2.614], [1.596, 4.366, 5.373], [5.908, 9.352, 6.332], [0.114, 6.303, 4.454], [0.492, 2.563, 8.303]], "Bi": [[9.28, 9.866, 7.557], [8.698, 0.432, 2.147]], "Nb": [[9.246, 3.345, 6.028], [1.001, 7.032, 7.917]], "O": [[6.838, 3.274, 9.021], [2.639, 9.485, 0.878], [6.917, 6.596, 8.934], [2.034, 1.508, 0.263], [8.246, 3.076, 4.214], [7.743, 8.991, 2.825], [0.217, 9.265, 5.908], [6.839, 1.342, 3.065], [3.883, 9.74, 6.274], [0.083, 6.524, 9.778], [2.23, 8.241, 3.999], [8.55, 4.941, 6.533], [10.498, 4.72, 1.647], [8.619, 2.714, 1.136], [7.173, 0.539, 8.488], [10.264, 4.44, 4.459], [8.343, 5.035, 9.977], [3.237, 4.245, 6.258], [0.513, 8.868, 8.753], [6.091, 4.571, 0.896], [9.402, 7.245, 7.766], [2.225, 3.095, 4.141], [4.329, 6.006, 10.43], [1.928, 7.117, 1.388], [8.098, 5.152, 2.646], [0.122, 3.361, 9.906], [4.552, 1.933, 4.52], [4.204, 6.266, 5.02], [8.889, 7.168, 0.965], [10.146, 1.587, 5.106], [8.102, 8.837, 9.474], [9.216, 2.759, 8.034], [5.387, 8.582, 0.189], [6.43, 6.325, 6.106], [2.209, 0.826, 5.607], [8.897, 6.915, 4.691], [0.631, 3.449, 6.647], [4.856, 10.246, 2.443], [5.977, 3.358, 6.286], [4.232, 5.126, 2.639], [10.399, 7.266, 2.889], [4.188, 7.732, 2.347], [7.15, 0.223, 0.715], [5.373, 9.09, 8.083], [2.269, 2.633, 8.371], [0.693, 6.193, 6.216], [0.148, 9.625, 0.984], [7.854, 1.89, 6.22], [5.935, 0.624, 5.987], [2.306, 8.121, 6.933], [2.814, 10.444, 8.773], [7.606, 8.731, 6.497], [6.502, 6.866, 2.832], [1.786, 5.65, 4.063], [4.96, 5.079, 7.97], [0.233, 2.275, 2.514], [1.199, 10.362, 3.422], [2.357, 4.066, 1.262], [4.447, 2.577, 1.884], [4.567, 1.753, 7.765], [0.23, 0.856, 8.93], [2.008, 5.489, 8.442], [2.938, 7.891, 9.276], [4.138, 3.436, 9.753], [5.798, 3.991, 3.969], [5.603, 8.719, 4.693], [4.97, 0.78, 10.283]], "Ti": [[5.723, 8.64, 2.994], [6.599, 2.24, 4.746], [5.178, 5.035, 6.092], [3.261, 6.653, 3.62], [4.021, 1.074, 6.109], [4.082, 4.455, 0.783], [3.481, 1.521, 9.521], [8.362, 7.263, 2.789], [6.451, 9.687, 9.661], [6.223, 5.053, 9.536], [1.481, 8.996, 2.147], [1.897, 9.382, 5.441], [3.218, 4.222, 8.13], [1.026, 2.954, 0.96], [5.582, 1.021, 1.583], [8.094, 6.874, 6.338], [0.24, 6.424, 1.116], [1.179, 10.15, 9.902], [9.255, 3.792, 2.778], [1.054, 1.522, 4.154], [8.657, 3.32, 9.859], [6.519, 1.974, 7.644], [3.741, 7.807, 0.389], [3.966, 3.331, 3.453], [8.644, 7.02, 9.582]]}}, "run_times": ["melt and quench on the learned potential PET-MAD-S 1.6 (with VASP's single points, to correct its pressure), 6 runs (101 to 102 atoms): 6,031 to 10,051 s each on 4 vCPUs (AMD EPYC).", "r²SCAN+rVV10 relaxation in VASP, 6 runs (101 to 102 atoms): 561 to 8,015 s each on 16 vCPUs (AMD EPYC, Intel Xeon).", "r²SCAN response to a field in VASP, 4 runs (101 to 102 atoms): 1,543 to 3,106 s each on 16 vCPUs (AMD EPYC).", "r²SCAN+rVV10 force constants in VASP, 4 runs (101 to 102 atoms): 699 to 1,079 s each on 16 vCPUs (AMD EPYC).", "r²SCAN+rVV10 elastic constants in VASP, 6 runs (101 to 102 atoms): 1,179 to 5,909 s each on 16 vCPUs (AMD EPYC, Intel Xeon).", "HSE06 levels in VASP, 4 runs (101 to 102 atoms): 197 to 330 s each on 16 vCPUs (AMD EPYC, Intel Xeon).", "r²SCAN optical spectrum in VASP, 4 runs (101 to 102 atoms): 582 to 1,047 s each on 16 vCPUs (AMD EPYC, Intel Xeon).", "r²SCAN response to a field in VASP (again, by damped steps, as the Born charges had missed their sum rule) (101 atoms): 4,310 s on 16 vCPUs (AMD EPYC)."]}